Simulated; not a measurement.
{"formula": "MgPd9Al2", "space_group": "P4/mmm", "property": "optical response and colour of a metal", "method": {"name": "r²SCAN", "program": "dft", "known_error": "In our tests on 21 metals, its reflectance near 633 nm missed the measured one by 4 percentage points in the median, but by 19 to 28 in copper, TiN and AuAl₂, and in an earlier test by 38 in VN."}, "notes": ["The spectrum is that of independent particles, without local fields or spin–orbit coupling. The free electrons' damping isn't calculated, but taken as 0.1 eV. The transitions between bands are smeared by 0.1 eV, and their lifetimes, which would smooth peaks and dips, are left out.", "A reflectance is a flat surface's at normal incidence, and the colour is that of its mirror reflection in daylight. They and ε are means over polarisations. The film is free-standing and has that mean ε, and the sunlight is AM1.5G. The sphere is far smaller than the wavelength, and a value for a range is a mean over photon energy.", "The lowest plasmon is taken as the first energy at which ε₁ rises through zero with an ε₂ under 2, or under 5 if that zero is sharp."], "structure": {"cell": {"a": 3.907, "c": 11.583}, "sites": [["Mg", "1a", 0, 0, 0], ["Pd", "1c", 0.5, 0.5, 0], ["Pd", "2e", 0, 0.5, 0.5], ["Pd", "2h", 0.5, 0.5, 0.3363], ["Pd", "4i", 0, 0.5, 0.1732], ["Al", "2g", 0, 0, 0.3343]], "relaxed_in": "r²SCAN", "starting_structure": "a calculated one from the Alexandria database"}, "values": {"unscreened_plasma_energy_of_free_electrons_eV": 4.98, "least_unscreened_plasma_energy_over_polarisations_eV": 4.74, "polarisation_of_plasmon_and_onset": "none, as they are those of the mean ε", "lowest_plasmon_eV": null, "interband_onset_eV": null, "reflectance_percent": {"450 nm": 61, "550 nm": 65, "633 nm": 62, "650 nm": 60}, "permittivity_at_633_nm": {"ε1": -4.0, "ε2": 28}, "interband_ε2": {"0.5 eV": 75, "0.75 eV": 40, "1 eV": 29, "1.25 eV": 21, "1.5 eV": 22, "2 eV": 28, "3 eV": 11, "5 eV": 5.0}, "plasmonic_quality_−ε1/ε2_at_633_nm": 0.14, "colour_CIELAB": {"L*": 84, "a*": -2, "b*": 3, "C*": 4}, "sunlight_absorbed_by_an_opaque_piece_percent": 35, "daylight_through_a_10_nm_film_percent": 18, "width_of_hyperbolic_range_eV": 0.0, "absorption_of_a_small_sphere_in_water_um2_per_um3": {"400 to 700 nm": 15, "700 to 1350 nm": 5.4}, "mean_interband_ε2_from_800_to_2500_nm": 33}, "ground_state": {"method": "r²SCAN", "program": "dft", "energy_above_hull_meV_per_atom": 37, "magnetic_order": "none"}, "notes_on_the_results": {"notes": ["The free electrons' plasma energy is 4.98 eV (5.1 across c and 4.7 along c). The mean ε₁ first rises through zero at 6.40 eV, but with an ε₂ of 3.2 that is too damped to count as a plasmon. With such a loss a zero counts only if its width is under a fifth of its energy, and this one's width is 2.43 eV. The mean ε has no plasmon up to 24 eV.", "Up to 8 eV, the mean ε₂ of the transitions between bands has a local peak of 28 at 1.9 eV. It is already over 1 at 0.3 eV, the lowest energy that is looked at, so no onset is given.", "At 633 nm, depending on the polarisation, it reflects 61% across c and 63% along c, a contrast of 2 points.", "The absorption of a small sphere of it in water has no strong, clear peak between 0.5 and 5 eV, but rises to 91 μm² per μm³ by 5 eV. The sphere's plasmon needs ε₁ near −3.5 and a small ε₂.", "From 6.82 eV to 7.06 eV, ε₁ is negative for one polarisation and positive for another, and that is the widest of several such stretches. But to count as hyperbolic it has to be larger in size than ε₂ in both, and no such range is 0.05 eV wide. Within that stretch it comes nearest at 6.92 eV, where ε is −0.05 + 3.5i across c and 0.13 + 3.7i along c."]}, "run_times": {"this_property": ["r²SCAN single point with independent-particle optics (12 atoms, 324 k-points, 162-point k-mesh for the optics, 191 bands, k·p interpolation between the k-points): 95 s on 4 vCPUs (AMD EPYC)."]}}